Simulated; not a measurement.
{"formula": "Mg5Rh2Ir", "space_group": "I4/mmm", "property": "relaxed structure and formation energy", "method": {"name": "r²SCAN", "program": "dft", "known_error": "On alloys and other crystals with few anions or none in our tests, it missed measured formation enthalpies by 0.05 eV per atom and volumes by 1.5% on average. Its competing phases and elements may have used any of our builds. Put on one zero, their energies agreed within 0.13 meV per atom in nine of ten, but about one magnetic run in fifty ended in another state."}, "notes": ["A learned potential took the relaxation's first steps, and DFT finished it. No distortion of lower symmetry was looked for, except any that an order of spins or orbitals brings, so the crystal may be unstable against one.", "The values with spin–orbit coupling rest on a further run, with no atom moved. All the others leave it out.", "The hull is built from a list of measured and predicted phases of these elements, in the same method. Most of those were relaxed by a learned potential and then loosely by DFT, which in a few left the potential's cell as it was.", "In our tests the cohesive energies of 22 transition metals missed by 0.4 eV per atom on average, and a compound carries its elements' errors in proportion.", "The states at the Fermi level are averaged over about 0.1 eV.", "A label such as Mg1 counts that element's sites, in the structure's order.", "The formation energy is relative to hcp Mg, fcc Rh and fcc Ir.", "Our list of phases has no other structure of this formula, so none was compared."], "structure": {"cell": {"a": 6.326, "c": 6.256}, "sites": [["Mg", "2a", 0, 0, 0], ["Mg", "8f", 0.25, 0.25, 0.25], ["Rh", "4c", 0, 0.5, 0], ["Ir", "2b", 0, 0, 0.5]], "relaxed_in": "r²SCAN", "before_relaxation": {"source": "a calculated one from the Alexandria database", "space_group": "I4/mmm", "cell": {"a": 6.362, "c": 6.337}, "sites": [["Mg", "2a", 0, 0, 0], ["Mg", "8f", 0.25, 0.25, 0.25], ["Rh", "4c", 0, 0.5, 0], ["Ir", "2b", 0, 0, 0.5]]}}, "values": {"formation_energy_eV_per_atom": -0.363, "energy_above_hull_meV_per_atom": 59, "cohesive_energy_eV_per_atom": 3.68, "band_gap_eV": 0.0, "states_at_fermi_level_per_eV_per_atom": 0.34, "unenhanced_sommerfeld_coefficient_mJ_per_K2_per_mol_of_atoms": 0.8, "density_g_per_cm3": 6.89, "volume_Å3_per_atom": 15.65, "magnetic_order": "none", "formation_energy_with_spin_orbit_eV_per_atom": -0.354, "band_gap_with_spin_orbit_eV": 0.0, "states_at_fermi_level_with_spin_orbit_per_eV_per_atom": 0.36, "dimensions_of_bonding": 3, "is_polar": false, "nearest_neighbours_Å": {"Mg–Ir": 2.73, "Mg–Mg": 2.73, "Mg–Rh": 2.73}, "neighbours": {"Mg1": "8 Mg at 2.73 Å, 2 Ir at 3.13 Å and 4 Rh at 3.16 Å", "Mg2": "8 Mg (2 at 2.73, 2 at 3.13 and 4 at 3.16 Å), 4 Rh at 2.73 Å and 2 Ir at 2.73 Å", "Rh": "10 Mg (8 at 2.73 and 2 at 3.16 Å), 2 Rh at 3.13 Å and 2 Ir at 3.16 Å", "Ir": "10 Mg (8 at 2.73 and 2 at 3.13 Å) and 4 Rh at 3.16 Å"}, "lowest_mixture_of_other_formulas": [{"formula": "Mg2Rh", "space_group": "I4/mmm", "share_of_atoms": 0.75, "formation_energy_eV_per_atom": -0.429, "structure_is_from": "the Materials Project"}, {"formula": "MgIr", "space_group": "Cmce", "share_of_atoms": 0.25, "formation_energy_eV_per_atom": -0.401, "structure_is_from": "the Materials Project"}], "energy_above_that_mixture_meV_per_atom": 59}, "notes_on_the_results": {"notes": ["No lower state came from starting with parallel spins."]}, "run_times": {"relaxation_and_ground_state": ["The learned potential PET-MAD, first guess at the structure, which DFT may not use (8 atoms): 11 s on 4 vCPUs (Intel Xeon).", "r²SCAN single point, 5 runs (8 atoms): from 6 s (9×9×9 k-mesh) to 14 s (256 k-points, spin-polarised, light settings) on 4 vCPUs (AMD EPYC), summing to 50 s.", "r²SCAN relaxation (8 atoms, 7×7×7 k-mesh, 4 steps): 6 s on 4 vCPUs (AMD EPYC).", "r²SCAN single point with band energies (8 atoms, 7×7×7 k-mesh, bands at 163 k-points): 20 s on 4 vCPUs (AMD EPYC).", "r²SCAN single point with density of states (8 atoms, 192 k-points, 1,536-point k-mesh for the density of states): 15 s on 4 vCPUs (AMD EPYC).", "r²SCAN+SOC single point with density of states (8 atoms, 192 k-points, 1,536-point k-mesh for the density of states): 17 s on 16 vCPUs (AMD EPYC).", "Together these used 11 vCPU-minutes."]}}